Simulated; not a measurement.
{"formula": "Li9NS3", "space_group": "Pm-3m", "property": "relaxed structure and formation energy", "method": {"name": "r²SCAN", "program": "dft", "known_error": "On compounds other than oxides and halides in our tests, it missed measured formation enthalpies by 0.06 eV per atom and volumes by 1.6% on average. Its competing phases and elements may have used any of our builds. Put on one zero, their energies agreed within 0.13 meV per atom in nine of ten, but about one magnetic run in fifty ended in another state."}, "notes": ["A learned potential took the relaxation's first steps, and DFT finished it. No distortion of lower symmetry was looked for, except any that an order of spins or orbitals brings, so the crystal may be unstable against one.", "The hull is built from a list of measured and predicted phases of these elements, in the same method. Most of those were relaxed by a learned potential and then loosely by DFT, which in a few left the potential's cell as it was.", "A label such as Li1 counts that element's sites, in the structure's order.", "The formation energy is relative to bcc Li, N₂ molecules and orthorhombic S₈.", "Our list of phases has no other structure of this formula, so none was compared.", "The gap in r²SCAN is typically 20 to 30% too narrow, by our tests."], "values": {"formation_energy_eV_per_atom": -1.177, "energy_above_hull_meV_per_atom": 6, "cohesive_energy_eV_per_atom": 3.32, "band_gap_eV": 2.95, "gap_is_direct": true, "least_direct_gap_eV": 2.95, "density_g_per_cm3": 1.74, "volume_Å3_per_atom": 12.69, "magnetic_order": "none", "dimensions_of_bonding": 3, "is_polar": false, "nearest_neighbours_Å": {"Li–N": 2.06, "Li–Li": 2.37, "Li–S": 2.5}, "neighbours": {"Li1": "8 Li at 2.69 Å and 6 S at 2.74 Å [LiS₆ octahedron]", "Li2": "1 N at 2.06 Å, 4 Li (3 at 2.37 and 1 at 2.69 Å) and 3 S at 2.50 Å [LiNS₃ tetrahedron, angles 102 to 116°]", "N": "8 Li at 2.06 Å [NLi₈ cube]", "S": "10 Li (8 at 2.50 and 2 at 2.74 Å)"}, "lowest_mixture_of_other_formulas": [{"formula": "Li2S", "space_group": "Fm-3m", "share_of_atoms": 0.692, "formation_energy_eV_per_atom": -1.511, "structure_is_from": "the Materials Project"}, {"formula": "Li3N", "space_group": "P6/mmm", "share_of_atoms": 0.308, "formation_energy_eV_per_atom": -0.446, "structure_is_from": "the Materials Project"}], "energy_above_that_mixture_meV_per_atom": 6}, "structure": {"cell": {"a": 5.484}, "sites": [["Li", "1a", 0, 0, 0], ["Li", "8g", 0.2835, 0.2835, 0.2835], ["N", "1b", 0.5, 0.5, 0.5], ["S", "3d", 0.5, 0, 0]], "relaxed_in": "r²SCAN", "before_relaxation": {"source": "a calculated one from the Materials Project", "space_group": "Pm-3m", "cell": {"a": 5.456}, "sites": [["Li", "1a", 0, 0, 0], ["Li", "8g", 0.2831, 0.2831, 0.2831], ["N", "1b", 0.5, 0.5, 0.5], ["S", "3d", 0.5, 0, 0]]}}, "notes_on_the_results": {"notes": ["Through its 6 S, Li1 shares faces with 8 Li, and corners with 30 Li (Li–S–Li 118 to 180°). Through its 1 N and 3 S, Li2 shares a face with 1 Li, edges with 6 Li, and corners with 19 Li (Li–N/S–Li 103 to 180°).", "The relaxed crystal is itself among the listed phases, one from the Materials Project, and the Materials Project or the COD lists a sample in its space group.", "No moments survive from a start with parallel spins.", "The band gap is direct, at Γ."]}, "run_times": {"relaxation_and_ground_state": ["r²SCAN single point, 2 runs (13 atoms): 5 s (256 k-points) and 6 s (54 k-points, spin-polarised) on 4 vCPUs (AMD EPYC).", "r²SCAN relaxation (13 atoms, 54 k-points, 5 steps): 13 s on 4 vCPUs (AMD EPYC).", "r²SCAN single point with band energies, 2 runs (13 atoms, 54 k-points): 5 s (bands at 2 k-points) and 10 s (bands at 36 k-points) on 4 vCPUs (AMD EPYC).", "Together these used 2.6 vCPU-minutes."]}}